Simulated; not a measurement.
{"formula": "MgIr7", "space_group": "Fm-3m", "property": "Bader charges", "method": {"name": "r²SCAN, with Bader's analysis of the density", "program": "our DFT code", "known_error": "In our tests on over 100 crystals, our DFT code's and VASP's mean charges of an element differed by 0.01 e in the median, and by about 0.3 e at most, in perchlorates, where our DFT code's match a calculation with all the electrons."}, "notes": ["Sites are numbered by element in the order of the structure's list, and are given only where an element's atoms differ by 0.05 e or more.", "A Bader charge is not an oxidation state: in a salt it's usually smaller, and in an alloy it also counts how the atoms share the space.", "Our own script averages the atoms' charges, and gives any maximum of the density on a bond between two like atoms of a non-metal or metalloid to those atoms.", "Electrons between the atoms, as in an electride, count as an atom's unless the density has a maximum there.", "The values leave out spin–orbit coupling."], "structure": {"cell": {"a": 7.697}, "sites": [["Mg", "4a", 0, 0, 0], ["Ir", "4b", 0.5, 0.5, 0.5], ["Ir", "24d", 0, 0.25, 0.25]], "relaxed_in": "r²SCAN", "starting_structure": "a calculated one from the Alexandria database"}, "values": {"mean_charges_e": {"Mg": 1.66, "Ir": -0.24}, "charges_of_unlike_sites_e": {"Ir1": -0.04, "Ir2": -0.27}, "mean_basin_volumes_Å3": {"Mg": 4.5, "Ir": 15.6}}, "ground_state": {"method": "r²SCAN", "program": "our DFT code", "energy_above_hull_meV_per_atom": 0, "magnetic_order": "none"}, "run_times": {"this_property": ["Our DFT code, r²SCAN single point with Bader charges (8 atoms, 9×9×9 k-mesh): 12 s on 4 vCPUs (AMD EPYC)."]}}